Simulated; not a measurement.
{"title": "SiHCl(g) + H* → SiH₂Cl*, at a surface Si atom on H-covered Si(111)", "sort": "insertion in a surface bond", "process": "epitaxy on Si from the vapour, or its doping, pretreatment or contamination", "equation": "SiHCl(g) + H* → SiH₂Cl*", "surface": "H-covered Si(111): unreconstructed. Each dangling bond bears H. The site is a surface Si atom. In the equation, * marks a group on the surface.", "molecules": ["chlorosilylene"], "series": [{"series": "insertion in a surface bond, as the reaction changes (crystal: Si; face: (111); cover of the other sites: H; at a surface Si atom)", "what_changes": "the reaction", "here": "SiHCl(g) + H* → SiH₂Cl*"}, {"series": "insertion in a surface bond, as the face changes (reaction: SiHCl(g) + H* → SiH₂Cl*; crystal: Si; cover of the other sites: H)", "what_changes": "the face", "here": "(111), at a surface Si atom"}, {"series": "insertion in a surface bond, as the crystal changes (reaction: SiHCl(g) + H* → SiH₂Cl*; face: (111); cover of the other sites: H)", "what_changes": "the crystal", "here": "Si, at a surface Si atom"}], "method": {"slab": "The slab has 8 atomic layers, and was built at the bulk's r²SCAN+rVV10 lattice constants. Its lowest two layers are held, as is the underside's ending of H. The top's reconstruction and cover were chosen, and weren't tested against others. For this record DFT relaxed all but the 27 held atoms of the slab's 90 (Si₇₂H₁₈), in a periodic cell of 11.53 by 11.53 Å at 120° (1.15 nm²) that is 27.5 Å high. Any DFT that went into making the slab beforehand, as for its lattice constants, was done in our DFT code, another plane-wave PAW code.", "dft": "Plane-wave PAW DFT in VASP 6.6.1, with a cutoff of 500 eV, a 2×2 mesh of k-points shifted from Γ by 0.5 and 0.5 of a step, Gaussian smearing of 0.02 eV and a dipole correction. Each gas is one molecule in a box, at the same cutoff. The PAW datasets are VASP's Cl_h, H_GW and Si, whose projectors are applied in real space on slabs. Structures were converged on r²SCAN+rVV10's own forces, to 0.03 eV/Å unless a doubt says otherwise, by our optimiser, in which a learned potential only chooses the next point. Each energy is then a single point from a fresh start, with its total moment held at a whole number. Where a closed shell on a slab had orbitals that polarise easily, or a narrow gap, a start with opposed moments was tried too, and a triplet if that won, if the gap was narrow or, in r²SCAN+rVV10, if one atom had filled and empty levels close together. A molecule with a small gap was tried at other total moments. Other methods began from r²SCAN+rVV10's moments, and on a slab kept an open shell's total. The lowest state is given, and that search can miss a lower one. The values in HSE06-D3(BJ), rev-vdW-DF2 and RPBE are such single points on r²SCAN+rVV10's structures, and not those methods' own minima or saddles. RPBE has no dispersion term, so can put a state that dispersion binds, as it does a large adsorbed molecule, far too high. Short launches in RPBE start each run, seed its spins, and print the charges of r²SCAN+rVV10's orbitals, which they then hold still. Their energies and forces, of which VASP can warn, aren't used.", "search": "Paths were searched with the potential PET-MAD (PET-MAD-S 1.6, learned from r²SCAN without spin), with D3(BJ) added. From 1 choice of reacting atoms it relaxed 112 poses with the bonds half made, tried to climb from 18 of them to saddles, and drove the bonds from 10 other starts, and found 23 paths, repeats included. 5 of the lowest paths were then tried in DFT. The record gives one that runs downhill from the gas if there is one, and otherwise the lowest, preferring those without side reactions. Each saddle has a negative curvature in DFT, and was followed down on both sides. A lower path, or another reaction altogether, may exist. Any barrier between the gas and the path's start wasn't searched for in DFT.", "clusters": "A value “on a cluster” is the slab's in HSE06-D3(BJ), plus the named method's less HSE06-D3(BJ)'s on H11ClSi5, which is cut from each structure around the reacting atoms, with H on its 9 cut bonds. A gas is its own cluster. Those runs are PySCF's, all-electron and scalar-relativistic (X2C), with density fitting and no counterpoise correction. The functionals are in x2c-TZVPPall with added diffuse functions, and the VV10 and rVV10 terms are evaluated on densities that were converged without them. CCSD(T) is on restricted Hartree–Fock orbitals in x2c-TZVPPall, with a frozen core, and without the empty natural orbitals that MP2 and HSE06 hardly fill. MP2 adds those orbitals and the step to x2c-QZVPPall with diffuse functions, without extrapolating. Whatever the cluster leaves out, such as most of a molecule's binding by dispersion, stays the hybrid's. As a test of the cut, the change from r²SCAN+rVV10 to HSE06-D3(BJ) in the reaction energy differs by 0.11 eV between cluster and slab, or 4% of that value. In six other cases, ωB97M-V's values on a cluster lay a mean 0.07 eV (6%) from its values on the whole slab in our DFT code, mostly binding more, and 0.19 eV (25%) for one adsorption.", "zero_point_terms": "They are harmonic, from the vibrations of 8 atoms at and around the reacting bonds, with all the others held. Each is for r²SCAN+rVV10's own states, and needn't suit a method whose value is between others. DFT's are from central differences of 0.03 Å, which soften the turning of an X–H, so that a free H₂'s or HF's reads up to about 200i cm⁻¹. "}, "known_errors": ["This sort of step hasn't been checked against measurements. Where 17 of our saddles' energies from the gas were set against experiments, mostly for small molecules on silicon and metals, r²SCAN+rVV10 was off by 0.38 eV on average (70% of their mean size), and too low in 16. On the same structures the error was 0.30 eV (55%) in rev-vdW-DF2, 0.28 eV (51%) in RPBE. These checks, and any counts of repeated searches, are from calculations in our DFT code, another code. On our DFT code's structures for 81 cases, VASP's barriers and energies differed from that code's by a mean 0.016 eV in r²SCAN+rVV10 (1.4% of their mean size), by 0.009 eV or less in HSE06-D3(BJ) and RPBE (under 1%), and by 0.031 eV in rev-vdW-DF2 (3%). In the 38 quickest of 64 cases that were repeated whole, r²SCAN+rVV10's values differed by a median 0.013 eV (1%). But three of those searches ended with another path or site, and had values up to fourfold, or 1.5 eV, apart.", "In 94 random steps of this kind, a second search with two to four times the tries found a path more than 0.1 eV lower, or one with no barrier, in 6, where barriers averaged 1.0 eV. Six slower ones hadn't ended, and neither search can find a mechanism that wasn't among its routes.", "In our DFT code, a finer k-mesh moved barriers and reaction energies by under 0.01 eV on average (under 1%), and by 0.17 eV at most.", "Energies are electronic ones, extrapolated to no smearing, with no zero-point, thermal or entropy terms and no spin–orbit coupling. They hold for this slab and coverage, and the slab's size wasn't varied for this case."], "reacting_bonds": {"site_and_mechanism": "the Si atom enters the Si–H bond", "bonds_to_form": ["Si91–Si5", "Si91–H89"], "bonds_to_break": ["Si5–H89"]}, "outcome": "One saddle was found on the path.", "values": [{"quantity": "barrier", "definition": "The energy of the saddle less that of the path's start.", "eV": {"r²SCAN+rVV10": 0.01, "CCSD(T) on a cluster": 0.05, "HSE06-D3(BJ)": 0.04, "rev-vdW-DF2": 0.04, "RPBE": 0.01, "ωB97M-V on a cluster": 0.08}, "agreement": "The slab's 3 methods with dispersion span 0.03 eV.", "zero_point_term_to_add_eV": {"r²SCAN+rVV10": -0.01}}, {"quantity": "saddle's energy from the gas", "definition": "The energy of the saddle less that of the reactants apart. It's negative where the saddle lies below the gas's level.", "eV": {"r²SCAN+rVV10": -0.76, "CCSD(T) on a cluster": -0.48, "HSE06-D3(BJ)": -0.82, "rev-vdW-DF2": -0.64, "RPBE": -0.11, "ωB97M-V on a cluster": -0.46}, "agreement": "The slab's 3 methods with dispersion agree on the sign, and span 0.18 eV, or 24% of r²SCAN+rVV10's value. RPBE, without dispersion, has the same sign as r²SCAN+rVV10.", "zero_point_term_to_add_eV": {"r²SCAN+rVV10": 0.04}}, {"quantity": "reverse barrier", "definition": "The energy of the saddle less that of the path's end.", "eV": {"r²SCAN+rVV10": 1.8, "CCSD(T) on a cluster": 1.96, "HSE06-D3(BJ)": 1.83, "rev-vdW-DF2": 1.67, "RPBE": 1.7, "ωB97M-V on a cluster": 1.88}, "agreement": "The slab's 3 methods with dispersion span 0.16 eV, or 9% of r²SCAN+rVV10's value.", "zero_point_term_to_add_eV": {"r²SCAN+rVV10": -0.07}}, {"quantity": "adsorption energy", "definition": "The energy of the path's start less that of the reactants apart. It's negative where the gas binds. In that state Si5–Si91 formed already, though none of the step's bonds has parted. Only places near the reacting sites were searched.", "eV": {"r²SCAN+rVV10": -0.77, "CCSD(T) on a cluster": -0.53, "HSE06-D3(BJ)": -0.86, "rev-vdW-DF2": -0.68, "RPBE": -0.13, "ωB97M-V on a cluster": -0.54}, "agreement": "The slab's 3 methods with dispersion agree on the sign, and span 0.18 eV, or 23% of r²SCAN+rVV10's value. RPBE, without dispersion, has the same sign as r²SCAN+rVV10.", "zero_point_term_to_add_eV": {"r²SCAN+rVV10": 0.05}}, {"quantity": "reaction energy", "definition": "The energy of the path's end less that of the reactants apart. It's negative where the step releases energy. The product is the minimum in which this path ends, and may not be the lowest.", "eV": {"r²SCAN+rVV10": -2.55, "CCSD(T) on a cluster": -2.45, "HSE06-D3(BJ)": -2.65, "rev-vdW-DF2": -2.31, "RPBE": -1.82, "ωB97M-V on a cluster": -2.34}, "agreement": "The slab's 3 methods with dispersion agree on the sign, and span 0.34 eV, or 13% of r²SCAN+rVV10's value. RPBE, without dispersion, has the same sign as r²SCAN+rVV10.", "zero_point_term_to_add_eV": {"r²SCAN+rVV10": 0.11}}], "rate_constants": {"about": "log₁₀ of rates in s⁻¹ over one saddle at one site, by harmonic transition-state theory. Each takes its method's energies, and r²SCAN+rVV10's quantum vibrations of the atoms that the zero-point terms cover, with those under 50 cm⁻¹ raised to that. The spread is that of the methods with dispersion. It isn't the whole error, since tunnelling, other paths, anharmonic motion and the other atoms' entropy are left out. None is given where a barrier is too low for the theory, or from a molecule that the method binds by under 3kT. They haven't been checked against measurements, and aren't rates of growth or etching.", "tables": [{"of": "From the gas over the saddle. It's for a free site and an ideal gas at 1 Torr, and holds while adsorbed molecules mostly desorb again. None is given where they would mostly fill the site.", "rates": [{"celsius": 400, "log10_per_second": {"r²SCAN+rVV10": null, "CCSD(T) on a cluster": 4.6, "HSE06-D3(BJ)": null, "rev-vdW-DF2": null, "RPBE": 1.8, "ωB97M-V on a cluster": 4.4}}, {"celsius": 600, "log10_per_second": {"r²SCAN+rVV10": null, "CCSD(T) on a cluster": 4.0, "HSE06-D3(BJ)": null, "rev-vdW-DF2": null, "RPBE": 1.8, "ωB97M-V on a cluster": 3.8}}, {"celsius": 800, "log10_per_second": {"r²SCAN+rVV10": null, "CCSD(T) on a cluster": 3.6, "HSE06-D3(BJ)": null, "rev-vdW-DF2": 4.4, "RPBE": 1.9, "ωB97M-V on a cluster": 3.5}}, {"celsius": 1000, "log10_per_second": {"r²SCAN+rVV10": 4.5, "CCSD(T) on a cluster": 3.4, "HSE06-D3(BJ)": null, "rev-vdW-DF2": 4.0, "RPBE": 1.9, "ωB97M-V on a cluster": 3.3}}]}, {"of": "From the path's start over the saddle. The molecule can desorb instead, so this doesn't rank gases by how readily they react.", "rates": [{"celsius": 400, "log10_per_second": {"r²SCAN+rVV10": null, "CCSD(T) on a cluster": null, "HSE06-D3(BJ)": null, "rev-vdW-DF2": null, "RPBE": null, "ωB97M-V on a cluster": 12.2}}, {"celsius": 600, "log10_per_second": {"r²SCAN+rVV10": null, "CCSD(T) on a cluster": null, "HSE06-D3(BJ)": null, "rev-vdW-DF2": null, "RPBE": null, "ωB97M-V on a cluster": 12.3}}, {"celsius": 800, "log10_per_second": {"r²SCAN+rVV10": null, "CCSD(T) on a cluster": null, "HSE06-D3(BJ)": null, "rev-vdW-DF2": null, "RPBE": null, "ωB97M-V on a cluster": 12.4}}, {"celsius": 1000, "log10_per_second": {"r²SCAN+rVV10": null, "CCSD(T) on a cluster": null, "HSE06-D3(BJ)": null, "rev-vdW-DF2": null, "RPBE": null, "ωB97M-V on a cluster": 12.4}}]}, {"of": "Backwards from the path's end over the saddle.", "rates": [{"celsius": 400, "log10_per_second": {"r²SCAN+rVV10": -0.1, "CCSD(T) on a cluster": -1.3, "HSE06-D3(BJ)": -0.3, "rev-vdW-DF2": 0.9, "RPBE": 0.7, "ωB97M-V on a cluster": -0.7}, "spread_in_decades": 2.2}, {"celsius": 600, "log10_per_second": {"r²SCAN+rVV10": 3.0, "CCSD(T) on a cluster": 2.0, "HSE06-D3(BJ)": 2.8, "rev-vdW-DF2": 3.7, "RPBE": 3.5, "ωB97M-V on a cluster": 2.5}, "spread_in_decades": 1.7}, {"celsius": 800, "log10_per_second": {"r²SCAN+rVV10": 4.8, "CCSD(T) on a cluster": 4.1, "HSE06-D3(BJ)": 4.7, "rev-vdW-DF2": 5.5, "RPBE": 5.3, "ωB97M-V on a cluster": 4.5}, "spread_in_decades": 1.4}, {"celsius": 1000, "log10_per_second": {"r²SCAN+rVV10": 6.1, "CCSD(T) on a cluster": 5.5, "HSE06-D3(BJ)": 6.0, "rev-vdW-DF2": 6.7, "RPBE": 6.5, "ωB97M-V on a cluster": 5.8}, "spread_in_decades": 1.2}]}]}, "notes": ["HSE06-D3(BJ)'s exact exchange is on VASP's coarser grid (PRECFOCK = Fast). "], "states": {"about": "All of these are r²SCAN+rVV10's, unless a key names another method. An atom's number is its place in the cell, and a bonded neighbour is any atom within about 1.3 times the sum of the covalent radii, which at a saddle can be a mere contact. Energies count from the surface before the step, with any arriving gas far away. An imaginary wavenumber is from DFT's curvature along a direction that the optimiser's model gave, so its size is roughly a lower limit. Stiff vibrations are the harmonic ones above 1300 cm⁻¹, of the atoms around the reacting bonds alone. A slab's gap and edges are those of the whole thin slab at its k-points, surface states and underside included, so they aren't the material's own. Those points omit Γ, so they can overstate even the slab's gap, and serve only to compare states. Where a molecule has no bound empty level, its LUMO is a state of its box. The dipole is the whole cell's, and is positive where its positive end is on top. Bader's charges are left out where their basins were doubtful, and on a slab with covalent bonds between like atoms, where their signs can mislead. Hirshfeld's are on another scale, and are usually several times smaller. ", "in_order": [{"state": "the surface before the step", "is": "a minimum", "lengths_Å": {"Si5–H89": 1.5}, "stiff_vibrations_per_cm": [2145], "bonded_neighbours_Å": {"Si5": "H89 1.50, Si14 2.35, Si18 2.35, Si17 2.35", "H89": "Si5 1.50"}, "hirshfeld_charges_e": {"Si5": 0.06, "H89": -0.07}, "gap_eV": {"r²SCAN+rVV10": 1.26, "HSE06-D3(BJ)": 1.68}, "band_edges_from_the_vacuum_eV": {"r²SCAN+rVV10": {"highest_filled": -5.0, "lowest_empty": -3.74}, "HSE06-D3(BJ)": {"highest_filled": -5.24, "lowest_empty": -3.56}}, "dipole_e_Å": 0.0}, {"state": "the arriving gas", "is": "a molecule of SiHCl", "stiff_vibrations_per_cm": [1997], "bonded_neighbours_Å": {"Si91": "H93 1.53, Cl92 2.08"}, "hirshfeld_charges_e": {"Si91": 0.24}, "homo_lumo_gap_eV": {"r²SCAN+rVV10": 2.43, "HSE06-D3(BJ)": 3.25}}, {"state": "the path's start", "is": "a minimum", "energy_eV": -0.77, "lengths_Å": {"Si91–Si5": 2.48, "Si91–H89": 1.75, "Si5–H89": 1.63}, "stiff_vibrations_per_cm": [1481, 2079], "bonded_neighbours_Å": {"Si5": "H89 1.63, Si17 2.35, Si14 2.35, Si18 2.37, Si91 2.48", "H89": "Si5 1.63, Si91 1.75", "Si91": "H93 1.51, H89 1.75, Cl92 2.10, Si5 2.48"}, "hirshfeld_charges_e": {"Si5": 0.06, "H89": -0.04, "Si91": 0.16}, "gap_eV": {"r²SCAN+rVV10": 1.27, "HSE06-D3(BJ)": 1.68}, "dipole_e_Å": -0.22}, {"state": "the saddle", "is": "a saddle", "energy_eV": -0.76, "lengths_Å": {"Si91–Si5": 2.39, "Si91–H89": 1.68, "Si5–H89": 1.72}, "angles_deg": {"H89–Si5–Si91": 45, "Si5–H89–Si91": 89}, "stiff_vibrations_per_cm": [1468, 2134], "bonded_neighbours_Å": {"Si5": "H89 1.72, Si17 2.34, Si14 2.35, Si18 2.37, Si91 2.39", "H89": "Si91 1.68, Si5 1.72", "Si91": "H93 1.50, H89 1.68, Cl92 2.09, Si5 2.39"}, "hirshfeld_charges_e": {"Si5": 0.05, "H89": -0.05, "Si91": 0.16}, "gap_eV": {"r²SCAN+rVV10": 1.25, "HSE06-D3(BJ)": 1.67}, "dipole_e_Å": -0.19}, {"state": "the path's end", "is": "a minimum", "energy_eV": -2.55, "lengths_Å": {"Si91–Si5": 2.34, "Si91–H89": 1.48, "Si5–H89": 3.18}, "stiff_vibrations_per_cm": [2206, 2218], "bonded_neighbours_Å": {"Si5": "Si91 2.34, Si18 2.35, Si14 2.35, Si17 2.35", "H89": "Si91 1.48", "Si91": "H93 1.48, H89 1.48, Cl92 2.06, Si5 2.34"}, "hirshfeld_charges_e": {"Si5": -0.01, "H89": -0.07, "Si91": 0.24}, "gap_eV": {"r²SCAN+rVV10": 1.26, "HSE06-D3(BJ)": 1.68}, "dipole_e_Å": -0.11}]}, "structures": {"about": "Positions in Å of the reacting groups and the atoms that hold them, with the vacuum along +z. The slab is periodic in its plane, so two bonded atoms may be printed a cell apart. The minima and saddles are r²SCAN+rVV10's.", "the path's start": "Si5 1.90 5.53 17.61; Si14 1.93 3.29 16.92; Si17 -0.03 6.67 16.91; Si18 3.85 6.65 16.87; H89 2.30 5.96 19.13; Si91 0.98 5.09 19.87; Cl92 2.27 3.91 21.03; H93 0.98 6.39 20.63", "the saddle": "Si5 1.89 5.54 17.63; Si14 1.93 3.31 16.90; Si17 -0.04 6.67 16.90; Si18 3.84 6.66 16.87; H89 2.30 6.23 19.15; Si91 1.18 5.23 19.89; Cl92 2.57 4.26 21.11; H93 0.84 6.51 20.59", "the path's end": "Si5 1.92 5.55 17.65; Si14 1.93 3.32 16.91; Si17 0.00 6.66 16.88; Si18 3.85 6.66 16.90; H89 1.79 7.07 20.44; Si91 1.78 5.66 19.98; Cl92 3.38 4.71 20.87; H93 0.54 5.00 20.47"}, "run_times": ["relaxations with the learned potential PET-MAD and D3(BJ) (90 atoms): 23 s on 8 vCPUs (AMD EPYC).", "search for the step's paths with the learned potential PET-MAD and D3(BJ) (93 atoms): 1,527 s on 16 vCPUs (AMD EPYC).", "single points of a molecule or a capped cluster in HSE06-D3(BJ), ωB97M-V, r²SCAN+rVV10, in a triple-zeta basis, in PySCF, 5 runs (3 to 17 atoms): 16 to 151 s each on 8 vCPUs (AMD EPYC, Intel Xeon).", "CCSD(T) of a molecule or a capped cluster in a triple-zeta basis, with MP2 in a quadruple-zeta one, in PySCF, 5 runs (3 to 17 atoms): 12 to 374 s each on 8 vCPUs (Intel Xeon)."]}